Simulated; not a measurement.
{"formula": "V5Mn4Pd", "space_group": "P4/mmm", "property": "orbital make-up of the electronic states", "method": {"name": "r²SCAN, with Löwdin's projections of the states", "program": "our DFT code", "known_error": "In our tests on 61 crystals, our DFT code and VASP agreed within 0.05 eV on a centre and 1 point on a share nine times in ten, but another choice of orbitals often changes a share by 10 to 60% of itself, and typically moves a centre by 0.1 eV, or by 0.3 for an early metal's d and 0.7 for a metal's p."}, "notes": ["Our DFT code projects the states on free atoms' orbitals, made orthogonal by Löwdin's method, and our own script averages over energy, so counts and shares are approximate.", "A shell's centre is the mean energy of the middle 80% of its filled states, over all its element's atoms, and its marks are the means around their 10% and 90% points. Its count includes its share of the bonds, so a formally empty shell has one too.", "Energies are from the Fermi level, and states are counted down to −12 eV, or −17 for V 3d. A shell may have gaps between its marks, so its centre is a mean and needn't be a level. Weight in a distant band can pull a mark far out, and the centre too.", "Densities of states are of both spins, and are converged to about 5%, except beside narrow peaks and in dips. Those at the Fermi level are averaged over about 0.1 eV, so beside a steep edge they take in its tail.", "The rest of the states lies in shells that aren't named, such as most elements' outer s, or in no orbital, as between the atoms. Most metals' empty p shells aren't projected on, so their neighbours' counts and shares take in part of that weight.", "The remaining notes are on the crystal's structure and ground state.", "r²SCAN can give a metal moments that are too large, or that the real one lacks, and can choose the wrong order.", "r²SCAN's large moments on V made several metals' volumes over 5% too large in our tests."], "structure": {"cell": {"a": 2.968, "c": 15.441}, "sites": [["V", "1a", 0, 0, 0], ["V", "2g", 0, 0, 0.1943], ["V", "2g", 0, 0, 0.3879], ["Mn", "2h", 0.5, 0.5, 0.0968], ["Mn", "2h", 0.5, 0.5, 0.2905], ["Pd", "1d", 0.5, 0.5, 0.5]], "relaxed_in": "r²SCAN", "starting_structure": "a calculated one from the Alexandria database"}, "values": {"filled_shells": {"V 3d": {"electrons_per_atom": 3.9, "centre_eV": -1.94, "lower_mark_eV": -3.9, "upper_mark_eV": -0.5}, "Mn 3d": {"electrons_per_atom": 5.8, "centre_eV": -2.53, "lower_mark_eV": -3.8, "upper_mark_eV": -1.1}, "Pd 4d": {"electrons_per_atom": 9.3, "centre_eV": -3.87, "lower_mark_eV": -5.1, "upper_mark_eV": -2.1}}, "states_at_the_fermi_level_per_eV_per_atom": 0.74, "mean_states_per_eV_per_atom_in_ranges_from_the_fermi_level": {"−1.5 to 0 eV": 0.95, "−0.3 to 0 eV": 0.75, "0 to 0.3 eV": 0.68, "0 to 1.5 eV": 0.86}, "shares_at_the_fermi_level_percent": {"V 3d": 56, "Mn 3d": 20, "Pd 4d": 6, "the rest": 18}, "states_at_the_fermi_level_per_eV_per_atom_of_its_element": {"V 3d": 0.83, "Mn 3d": 0.37, "Pd 4d": 0.45}}, "ground_state": {"method": "r²SCAN", "program": "our DFT code", "energy_above_hull_meV_per_atom": 64, "magnetic_order": "ferrimagnetic"}, "notes_on_the_results": {"notes": ["Within 1.5 eV of the Fermi level the density of states, per eV and atom and averaged over about 0.1 eV, is highest (1.88) at the upper end of that range. Within 1.5 eV of the Fermi level it is lowest (0.62) at +0.75 eV."]}, "run_times": {"this_property": ["Our DFT code, r²SCAN single point with density of states (10 atoms, 432 k-points, 2,420-point k-mesh for the density of states, spin-polarised): 58 s on 16 vCPUs (Intel Xeon)."]}}